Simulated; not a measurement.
{"formula": "PdCu5Zn2", "space_group": "Pbam", "property": "relaxed structure and formation energy", "method": {"name": "r²SCAN", "program": "dft", "known_error": "On alloys and other crystals with few anions or none in our tests, it missed measured formation enthalpies by 0.05 eV per atom and volumes by 1.5% on average. Its competing phases and elements may have used any of our builds. Put on one zero, their energies agreed within 0.13 meV per atom in nine of ten, but about one magnetic run in fifty ended in another state."}, "notes": ["A learned potential took the relaxation's first steps, and DFT finished it. No distortion of lower symmetry was looked for, except any that an order of spins or orbitals brings, so the crystal may be unstable against one.", "The hull is built from a list of measured and predicted phases of these elements, in the same method. Most of those were relaxed by a learned potential and then loosely by DFT, which in a few left the potential's cell as it was.", "In our tests the cohesive energies of 22 transition metals missed by 0.4 eV per atom on average, and a compound carries its elements' errors in proportion.", "The states at the Fermi level are averaged over about 0.1 eV.", "A label such as Cu1 counts that element's sites, in the structure's order.", "The formation energy is relative to fcc Pd (ferromagnetic in r²SCAN, unlike the real metal; the moments lower that metal by about 10 meV per Pd atom), fcc Cu and hcp Zn.", "Our list of phases has no other structure of this formula, so none was compared."], "structure": {"cell": {"a": 5.204, "b": 10.377, "c": 3.663}, "sites": [["Pd", "2a", 0, 0, 0], ["Cu", "2c", 0, 0.5, 0], ["Cu", "4g", 0.009, 0.255, 0], ["Cu", "4h", 0.2395, 0.63, 0.5], ["Zn", "4h", 0.2454, 0.8747, 0.5]], "relaxed_in": "r²SCAN", "before_relaxation": {"source": "a calculated one from the Alexandria database", "space_group": "Pbam", "cell": {"a": 5.352, "b": 10.69, "c": 3.61}, "sites": [["Pd", "2a", 0, 0, 0], ["Cu", "2c", 0, 0.5, 0], ["Cu", "4g", 0.0081, 0.2537, 0], ["Cu", "4h", 0.2396, 0.6301, 0.5], ["Zn", "4h", 0.2465, 0.874, 0.5]]}}, "values": {"formation_energy_eV_per_atom": -0.161, "energy_above_hull_meV_per_atom": 26, "cohesive_energy_eV_per_atom": 3.48, "band_gap_eV": 0.0, "states_at_fermi_level_per_eV_per_atom": 0.31, "unenhanced_sommerfeld_coefficient_mJ_per_K2_per_mol_of_atoms": 0.72, "density_g_per_cm3": 9.32, "volume_Å3_per_atom": 12.36, "magnetic_order": "none", "dimensions_of_bonding": 3, "is_polar": false, "nearest_neighbours_Å": {"Cu–Cu": 2.54, "Cu–Zn": 2.54, "Pd–Zn": 2.58}, "neighbours": {"Pd": "4 Zn at 2.58 Å and 8 Cu (2 at 2.60 and 6 at 2.65 Å) [cuboctahedron]", "Cu1": "6 Cu (2 at 2.54 and 4 at 2.59 Å), 2 Pd at 2.60 Å and 4 Zn at 2.61 Å [cuboctahedron]", "Cu2": "7 Cu (3 at 2.54 and 4 at 2.60 Å), 4 Zn (2 at 2.56 and 2 at 2.63 Å) and 1 Pd at 2.65 Å [cuboctahedron]", "Cu3": "4 Zn at 2.54 to 2.65 Å, 6 Cu (2 at 2.54, 2 at 2.59 and 2 at 2.60 Å) and 2 Pd at 2.65 Å [cuboctahedron]", "Zn": "10 Cu at 2.54 to 2.65 Å and 2 Pd at 2.58 Å [cuboctahedron]"}, "shortest_distances_of_other_pairs_Å": {"Zn–Zn": 3.65, "Pd–Pd": 3.66}, "lowest_mixture_of_other_formulas": [{"formula": "Cu3Zn", "space_group": "Pm-3m", "share_of_atoms": 0.5, "formation_energy_eV_per_atom": -0.076, "structure_is_by_analogy": true}, {"formula": "PdZn", "space_group": "P4/mmm", "share_of_atoms": 0.25, "formation_energy_eV_per_atom": -0.596, "structure_is_from": "the Materials Project"}, {"formula": "Cu", "share_of_atoms": 0.25}], "energy_above_that_mixture_meV_per_atom": 26}, "notes_on_the_results": {"notes": ["No lower state came from starting with parallel spins."]}, "run_times": {"relaxation_and_ground_state": ["The learned potential PET-MAD, first guess at the structure, which DFT may not use (16 atoms): 18 s on 4 vCPUs (AMD EPYC).", "r²SCAN single point, 2 runs (16 atoms): 31 s (180 k-points, light settings) and 33 s (60 k-points, spin-polarised) on 4 vCPUs (Intel Xeon).", "r²SCAN single point, 3 runs (16 atoms): from 14 s (180 k-points, spin-polarised, light settings) to 18 s (448 k-points) on 16 vCPUs (Intel Xeon), summing to 47 s.", "r²SCAN relaxation, 2 runs (16 atoms, 4 steps): 25 s (180 k-points) and 37 s (448 k-points) on 16 vCPUs (Intel Xeon).", "r²SCAN single point with band energies (16 atoms, 216 k-points, bands at 225 k-points): 39 s on 16 vCPUs (Intel Xeon).", "Together these used 45 vCPU-minutes."]}}